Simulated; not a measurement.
{"material": "amorphous SiO₂", "defect": "Nb in place of Si", "method": "These results are calculated by density functional theory, in the hybrid HSE06 unless a key names another functional. The film is modelled by 6 periodic cells, with no surface, which were chosen from 12 for a low energy, a wide gap and few dangling bonds. First the learned potential PET-MAD-S 1.6 quenched them from the melt at about 80 K/ps, with springs to keep hot anions from pairing. r²SCAN then aged each by keeping whichever of over 100 local disturbances lowered it, and r²SCAN+rVV10 relaxed it to zero stress. Plain r²SCAN then relaxed its atoms once more. Each site is a random Si atom of a cell. The film only relaxes about the defect, and isn't melted or annealed with it, so an impurity that was there during growth may be bonded otherwise. Our plane-wave PAW DFT code relaxed each charge at fixed volume and spin, first in r²SCAN (500 eV) from distorted starts and from the neighbouring charges' structures, and then in HSE06 (450 eV) from the best of those, at the k-point (¼, ¼, ¼), with Γ too for the band edges. Spin–orbit coupling and zero-point motion are left out. Charged cells have Kumagai and Oba's correction, and vertical levels that of Gake et al., both in our own code, with the film's dielectric constants from perturbation theory in r²SCAN, at Γ in one to three of its cells.", "known_error": "In our tests, mostly on vacancies, H and main-group guests in oxides and nitrides, a site's thermodynamic level in HSE06 moved by 0.05 eV in VASP at the same structures (root mean square), by 0.2 in a cell four times as large, and by 0.2 with 60% more starts, which moved a mean of six sites by 0.1. Most hardly moved, and a few by 1 eV or more. Those starts moved HSE06's vertical levels by 0.4 eV, and formation energies in both HSE06 and r²SCAN by 0.2, apart from two sites in Si₃N₄. Where we compared them, HSE06's gaps of such cells lay from about 1.5 eV under measured ones (SiO₂ and AlN) to about 1 over (Nb₂O₅), so whether a level near an edge is in a real film's gap isn't settled.", "check_against_measurements": "In HSE06, eleven vertical levels in amorphous oxides were 0.9 eV from measured absorption, photoemission and detrapping energies (root mean square), which misses our bar of 0.6, though an absorption also has the attraction that these leave out. The error in a change was 1.2 eV, against 2.1 for predicting none. HSE06's thermodynamic levels in two silicate glasses failed against redox potentials in melts: under 80% of pairs were in order, and changes were worse than predicting none. A melt compensates each charge and these cells don't, and the errors follow the defect's charge, by about 1 eV for each unit.", "warnings": ["Some of these results are doubtful; see the notes after them."], "definitions": "A level is the Fermi level at which two relaxed charges are equal in energy, whatever barrier lies between them. A vertical level keeps the atoms of its first charge, and has no attraction between electron and hole. Each method's edges are its own highest filled and lowest empty levels of the same cell with nothing added. They can be tail states, and they and the film's own traps can lie on the miscoordinated atoms that a fast quench leaves. U is the level at which a charge gains an electron less that at which it loses one. It is given only at sites where every carrier is on or beside the defect, and the spin on the Nb changes in both steps with no bond between anions made or broken, so its mean needn't be the difference of the mean levels. A carrier counts as spread if under about half of it lies in a sphere of 15 atoms' volume. So small a cell can't hold a shallow, hydrogen-like state. A state with no unpaired electron is spin-restricted. Each method has its own state of each charge, which is the lowest that it found, except that one with a spread carrier has to be 0.7 eV lower to count, and one with a carrier trapped elsewhere 0.5 eV. Charges that weren't tried can be lower, as the film itself can trap further carriers. A bond is any contact within 0.45 Å of the covalent radii's sum that no third atom bridges at over 80°. Formation energies have the Fermi level at the method's own valence edge, and exchange atoms with bcc Nb and Si. They leave out what the glass itself gained, where undoing the defect shows a gain. If the Nb held all the change, its formal valence would be the charge plus 4. An atom's spin or share is that in its Voronoi cell.", "charges_tried": ["+1", "0", "−1"], "site": "2 of 6", "place_angstrom": [3.4, 1.83, 0.23], "bonds_of_the_Si_that_was_there_in_r2scan": "O at 1.61, O at 1.62, O at 1.62, O at 1.62 Å", "the_host_cells_atoms_by_number_of_bonds_in_r2scan": {"O": {"2": 72}, "Si": {"4": 36}}, "structure_before_relaxing_made_from_the_r2scan_host": {"lattice_angstrom": [[11.727, 0.015, -0.007], [0.015, 11.403, 0.171], [-0.007, 0.171, 11.573]], "positions_angstrom": {"O1": [3.82, 2.45, 1.67], "O2": [4.86, 1.62, 11.24], "O3": [5.85, 9.45, 1.54], "O4": [7.17, 10.68, 3.38], "O5": [0.85, 3.22, 7.81], "O6": [8.36, 8.76, 2.03], "O7": [6.43, 3.31, 5.99], "O8": [9.11, 4.17, 11.43], "O9": [11.18, 3.27, 10.03], "O10": [3.22, 9.47, 1.35], "O11": [8.32, 3.77, 4.19], "O12": [1.16, 5.36, 11.24], "O13": [7.91, 1.78, 7.53], "O14": [8.79, 6.46, 0.84], "O15": [11.63, 5.28, 2.88], "O16": [5.78, 6.83, 11.23], "O17": [3.09, 5.37, 9.44], "O18": [7.32, 2.04, 10.7], "O19": [3.64, 5.29, 0.4], "O20": [8.17, 5.28, 6.36], "O21": [9.35, 11.15, 6.89], "O22": [2.46, 0.52, 0.26], "O23": [4.16, 6.84, 4.23], "O24": [1.59, 3.27, 2.78], "O25": [9.71, 1.6, 11.51], "O26": [4.35, 0.02, 2.32], "O27": [10.11, 4.2, 7.78], "O28": [1.82, 3.36, 5.32], "O29": [9.74, 2.1, 5.67], "O30": [3.39, 2.97, 7.4], "O31": [10.5, 1.63, 8.13], "O32": [2.71, 7.66, 7.98], "O33": [7.91, 6.12, 9.99], "O34": [2.26, 5.29, 6.94], "O35": [10.15, 9.5, 11.03], "O36": [11.37, 3.28, 1.02], "O37": [10.45, 6.17, 10.46], "O38": [9.48, 6.71, 3.33], "O39": [6.07, 1.78, 3.05], "O40": [0.41, 8.67, 6.94], "O41": [2.91, 10.07, 10.35], "O42": [8.49, 11.21, 10.05], "O43": [2.39, 10.21, 7.74], "O44": [5.48, 5.63, 2.1], "O45": [10.49, 5.0, 5.21], "O46": [3.56, 0.79, 8.89], "O47": [9.61, 8.83, 5.98], "O48": [8.69, 1.38, 3.32], "O49": [3.83, 4.37, 3.79], "O50": [10.86, 8.05, 1.54], "O51": [5.88, 4.16, 11.47], "O52": [2.65, 8.63, 5.55], "O53": [0.72, 6.24, 8.84], "O54": [0.58, 7.9, 10.9], "O55": [0.8, 9.96, 0.5], "O56": [4.88, 9.89, 8.46], "O57": [7.2, 9.56, 7.13], "O58": [11.51, 7.32, 4.8], "O59": [6.25, 5.4, 4.52], "O60": [7.83, 11.16, 0.94], "O61": [7.63, 8.71, 10.56], "O62": [7.03, 0.81, 5.27], "O63": [10.34, 6.71, 7.13], "O64": [10.8, 2.86, 3.47], "O65": [5.33, 1.24, 7.14], "O66": [3.54, 1.84, 4.09], "O67": [5.32, 2.93, 9.14], "O68": [4.46, 9.29, 3.81], "O69": [5.12, 8.33, 6.26], "O70": [9.31, 9.15, 8.58], "O71": [6.15, 7.63, 8.66], "O72": [2.7, 3.19, 10.94], "Si73": [8.33, 0.85, 11.11], "Si74": [0.28, 6.41, 10.38], "Si75": [0.06, 3.68, 2.53], "Si76": [5.88, 2.74, 10.65], "Si77": [4.47, 9.85, 2.3], "Si78": [10.8, 6.07, 4.03], "Si79": [5.82, 8.86, 7.63], "Si80": [11.47, 8.79, 0.22], "Si81": [9.37, 1.3, 7.03], "Si82": [6.67, 1.8, 6.49], "Si83": [3.46, 10.57, 8.91], "Si84": [10.33, 3.1, 11.4], "Si85": [8.88, 9.63, 10.06], "Si86": [6.84, 7.34, 10.1], "Si87": [11.11, 3.1, 8.43], "Si88": [8.82, 9.66, 7.13], "Si89": [2.02, 8.8, 7.04], "Si90": [7.33, 9.98, 1.93], "Si91": [4.92, 5.55, 3.63], "Si92": [2.36, 10.31, 0.25], "Si93": [4.12, 8.26, 4.99], "Si94": [10.93, 7.91, 6.2], "Si95": [4.49, 1.52, 2.82], "Si96": [7.23, 0.81, 3.68], "Si97": [7.3, 4.45, 5.26], "Si98": [9.41, 2.56, 4.17], "Si99": [9.04, 5.75, 11.09], "Si100": [2.69, 3.24, 3.97], "Si101": [2.24, 6.15, 8.3], "Si102": [2.64, 4.81, 10.9], "Si103": [4.38, 2.0, 8.19], "Si104": [9.36, 7.51, 1.93], "Si105": [5.25, 5.38, 0.51], "Si106": [9.77, 5.28, 6.65], "Si107": [2.07, 3.68, 6.87], "Nb108": [3.4, 1.83, 0.23]}}, "gap_in_hse06_ev": 7.51, "gap_in_r2scan_ev": 6.36, "levels": [{"charges": "+1/0", "above_valence_edge_in_hse06_ev": 4.25, "below_conduction_edge_in_hse06_ev": 3.26, "above_valence_edge_in_r2scan_ev": 3.49}, {"charges": "0/−1", "above_valence_edge_in_hse06_ev": 6.37, "below_conduction_edge_in_hse06_ev": 1.14, "above_valence_edge_in_r2scan_ev": 5.56}], "vertical_levels": [{"from_charge": "+1", "to_charge": "0", "above_valence_edge_in_hse06_ev": 5.48, "below_conduction_edge_in_hse06_ev": 2.03}, {"from_charge": "0", "to_charge": "+1", "above_valence_edge_in_hse06_ev": 3.05, "below_conduction_edge_in_hse06_ev": 4.46}, {"from_charge": "0", "to_charge": "−1", "above_valence_edge_in_hse06_ev": 7.7, "below_conduction_edge_in_hse06_ev": -0.19, "notes_on_hse06": ["Here it lies within the conduction band."]}, {"from_charge": "−1", "to_charge": "0", "above_valence_edge_in_hse06_ev": 4.89, "below_conduction_edge_in_hse06_ev": 2.62}], "u_by_charge_in_hse06_ev": {"0": 2.12}, "states_in_hse06": [{"charge": "+1", "unpaired_electrons": 0, "lowest_of_the_charges_tried_at_fermi_levels": "below 4.25 eV", "formation_energy_in_r2scan_ev": -1.18, "correction_included_in_hse06_ev": 0.57, "bonds_of_the_added_Nb": "O at 1.81, O at 1.84, O at 1.84, O at 1.89, O at 2.54 Å", "unpaired_electrons_tried_in_either_method": [0], "starts": {"HSE06": 1, "r²SCAN": 7}, "largest_force_ev_per_angstrom": 0.044, "relaxed_positions_of_atoms_that_moved_over_0.15_angstrom": {"O1": [4.22, 2.73, 1.92], "O2": [4.7, 1.73, 11.24], "O3": [5.83, 9.66, 1.62], "O4": [7.37, 10.51, 3.51], "O6": [8.28, 8.62, 1.98], "O12": [1.09, 5.68, 11.26], "O14": [8.69, 6.35, 0.77], "O15": [11.75, 5.2, 2.92], "O18": [7.21, 2.03, 10.89], "O19": [3.6, 5.46, 0.46], "O22": [2.19, 0.42, 0.29], "O23": [4.37, 7.05, 4.13], "O24": [1.7, 3.14, 2.7], "O26": [4.16, 0.27, 2.2], "O35": [10.02, 9.68, 11.13], "O37": [10.35, 6.14, 10.32], "O38": [9.5, 6.56, 3.22], "O39": [6.24, 1.53, 3.19], "O42": [8.31, 11.24, 10.09], "O48": [8.85, 1.25, 3.45], "O49": [3.73, 4.59, 3.83], "O50": [10.78, 7.88, 1.38], "O54": [0.3, 8.06, 10.56], "O55": [0.75, 9.77, 0.59], "O62": [7.16, 0.66, 5.41], "O66": [3.69, 1.98, 4.22], "O68": [4.41, 9.59, 3.85], "O69": [5.15, 8.49, 6.23], "O72": [2.49, 3.47, 11.1], "Si74": [0.15, 6.51, 10.22], "Si77": [4.43, 10.04, 2.32], "Si80": [11.32, 8.77, 0.14], "Si92": [2.26, 10.19, 0.25], "Si93": [4.17, 8.42, 4.95], "Si95": [4.67, 1.59, 3.0], "Si96": [7.42, 0.62, 3.84], "Si102": [2.55, 5.11, 10.95], "Si104": [9.3, 7.38, 1.85], "Nb108": [3.19, 1.94, 0.56]}}, {"charge": "0", "unpaired_electrons": 1, "carriers": "on or beside the defect", "lowest_of_the_charges_tried_at_fermi_levels": "above 4.25 eV and below 6.37 eV", "formation_energy_in_r2scan_ev": 2.31, "bonds_of_the_added_Nb": "O at 1.87, O at 1.92, O at 1.92, O at 1.96, O at 2.51 Å", "atoms_with_most_spin": [{"atom": "Nb108", "spin": 0.77}], "unpaired_electrons_tried_in_either_method": [1], "starts": {"HSE06": 1, "r²SCAN": 9}, "largest_force_ev_per_angstrom": 0.014, "relaxed_positions_of_atoms_that_moved_over_0.15_angstrom": {"O1": [4.21, 2.8, 1.93], "O2": [4.84, 1.64, 11.41], "O3": [5.84, 9.68, 1.61], "O4": [7.38, 10.52, 3.51], "O6": [8.28, 8.64, 1.96], "O12": [1.11, 5.74, 11.26], "O14": [8.66, 6.34, 0.75], "O17": [3.1, 5.58, 9.5], "O18": [7.27, 2.07, 10.84], "O19": [3.61, 5.49, 0.46], "O22": [2.16, 0.34, 0.15], "O23": [4.37, 7.06, 4.11], "O26": [4.14, 0.27, 2.21], "O34": [2.39, 5.22, 6.97], "O35": [10.02, 9.69, 11.14], "O37": [10.36, 6.1, 10.33], "O38": [9.46, 6.58, 3.22], "O39": [6.22, 1.54, 3.17], "O41": [2.83, 9.92, 10.32], "O42": [8.31, 11.24, 10.09], "O48": [8.83, 1.25, 3.47], "O49": [3.71, 4.62, 3.86], "O50": [10.76, 7.85, 1.34], "O53": [0.69, 6.15, 8.72], "O54": [0.23, 8.07, 10.48], "O55": [0.78, 9.67, 0.6], "O60": [7.93, 11.18, 1.05], "O62": [7.11, 0.68, 5.41], "O66": [3.7, 1.98, 4.22], "O68": [4.43, 9.59, 3.84], "O69": [5.16, 8.47, 6.22], "O72": [2.48, 3.51, 11.07], "Si74": [0.15, 6.49, 10.2], "Si77": [4.43, 10.06, 2.3], "Si80": [11.32, 8.75, 0.11], "Si92": [2.27, 10.14, 0.22], "Si93": [4.17, 8.43, 4.93], "Si95": [4.65, 1.63, 2.95], "Si96": [7.39, 0.63, 3.83], "Si102": [2.56, 5.1, 10.97], "Si104": [9.28, 7.38, 1.83], "Nb108": [3.13, 1.89, 0.58]}}, {"charge": "−1", "unpaired_electrons": 2, "carriers": "on or beside the defect", "lowest_of_the_charges_tried_at_fermi_levels": "above 6.37 eV", "formation_energy_in_r2scan_ev": 7.87, "correction_included_in_hse06_ev": 0.29, "bonds_of_the_added_Nb": "O at 1.94, O at 1.99, O at 2.01, O at 2.14, O at 2.52 Å", "atoms_with_most_spin": [{"atom": "Nb108", "spin": 1.57}], "other_minima": [{"uncorrected_energy_over_this_in_hse06_ev": 0.45, "unpaired_electrons": 0}], "unpaired_electrons_tried_in_either_method": [0, 2], "starts": {"HSE06": 2, "r²SCAN": 14}, "largest_force_ev_per_angstrom": 0.032, "relaxed_positions_of_atoms_that_moved_over_0.15_angstrom": {"O1": [3.91, 2.83, 2.2], "O2": [5.02, 1.77, 11.81], "O3": [5.84, 9.74, 1.6], "O4": [7.39, 10.51, 3.53], "O6": [8.23, 8.61, 1.94], "O12": [1.16, 5.64, 11.22], "O14": [8.61, 6.28, 0.76], "O17": [3.13, 5.65, 9.45], "O18": [7.36, 2.07, 10.87], "O22": [1.93, 0.27, 0.19], "O23": [4.33, 7.08, 4.15], "O26": [4.04, 0.24, 2.23], "O28": [2.01, 3.29, 5.27], "O30": [3.42, 2.89, 7.54], "O32": [2.6, 7.66, 7.83], "O35": [10.06, 9.65, 11.12], "O37": [10.37, 6.06, 10.36], "O38": [9.38, 6.57, 3.24], "O39": [6.2, 1.49, 3.05], "O40": [0.37, 8.72, 6.79], "O41": [2.79, 9.89, 10.35], "O42": [8.36, 11.24, 10.11], "O46": [3.55, 0.69, 9.03], "O48": [8.78, 1.26, 3.49], "O49": [3.77, 4.62, 3.95], "O50": [10.69, 7.76, 1.33], "O51": [5.96, 4.28, 11.54], "O53": [0.68, 6.1, 8.71], "O54": [0.24, 7.99, 10.48], "O55": [0.8, 9.49, 0.7], "O58": [11.36, 7.36, 4.7], "O60": [8.0, 11.16, 1.07], "O65": [5.39, 1.23, 7.35], "O66": [3.81, 1.88, 4.34], "O67": [5.26, 2.81, 9.42], "O68": [4.47, 9.59, 3.84], "O69": [5.13, 8.5, 6.25], "O72": [2.6, 3.43, 10.81], "Si74": [0.18, 6.41, 10.2], "Si76": [5.88, 2.75, 10.93], "Si77": [4.41, 10.06, 2.29], "Si80": [11.32, 8.65, 0.12], "Si92": [2.22, 10.11, 0.26], "Si93": [4.16, 8.46, 4.95], "Si95": [4.61, 1.58, 2.96], "Si96": [7.33, 0.64, 3.82], "Si99": [8.97, 5.63, 10.99], "Si100": [2.91, 3.23, 3.85], "Si102": [2.63, 5.01, 10.87], "Si103": [4.37, 1.94, 8.39], "Si104": [9.21, 7.33, 1.82], "Si107": [2.18, 3.6, 6.81], "Nb108": [3.05, 1.81, 0.53]}}], "notes_on_the_results": {"warnings": ["HSE06 often shares a hole between two O in silica, as at five of our six sites of Al there, where spin resonance finds it on one."]}}